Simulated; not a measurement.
{"formula": "Ba2CuZn6Al", "space_group": "R-3m", "property": "Bader charges", "method": {"name": "r²SCAN, with Bader's analysis of the density", "program": "our DFT code", "known_error": "In our tests on over 100 crystals, our DFT code's and VASP's mean charges of an element differed by 0.01 e in the median, and by about 0.3 e at most, in perchlorates, where our DFT code's match a calculation with all the electrons."}, "notes": ["A Bader charge is not an oxidation state: in a salt it's usually smaller, and in an alloy it also counts how the atoms share the space.", "Our own script averages the atoms' charges, and gives any maximum of the density on a bond between two like atoms of a non-metal or metalloid to those atoms.", "Electrons between the atoms, as in an electride, count as an atom's unless the density has a maximum there."], "values": {"mean_charges_e": {"Ba": 1.18, "Cu": -0.51, "Zn": -0.36, "Al": 0.27}, "mean_basin_volumes_Å3": {"Ba": 28.5, "Cu": 17.3, "Zn": 20.4, "Al": 20.6}}, "structure": {"cell": {"a": 6.513, "c": 17.724}, "sites": [["Ba", "6c", 0, 0, 0.2041], ["Cu", "3a", 0, 0, 0], ["Zn", "18h", 0.134, 0.866, 0.6228], ["Al", "3b", 0, 0, 0.5]], "relaxed_in": "r²SCAN", "starting_structure": "a calculated one from the Alexandria database"}, "ground_state": {"method": "r²SCAN", "program": "our DFT code", "energy_above_hull_meV_per_atom": 45, "magnetic_order": "none"}, "run_times": {"this_property": ["Our DFT code, r²SCAN single point with Bader charges (10 atoms, 432 k-points): 28 s on 4 vCPUs (AMD EPYC)."]}}